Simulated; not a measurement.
{"formula": "WNi3Pd2", "space_group": "Cmmm", "property": "relaxed structure and formation energy", "method": {"name": "r²SCAN", "program": "dft", "known_error": "On alloys and other crystals with few anions or none in our tests, it missed measured formation enthalpies by 0.05 eV per atom and volumes by 1.5% on average. Its competing phases and elements may have used any of our builds. Put on one zero, their energies agreed within 0.13 meV per atom in nine of ten, but about one magnetic run in fifty ended in another state."}, "notes": ["A learned potential took the relaxation's first steps, and DFT finished it. No distortion of lower symmetry was looked for, except any that an order of spins or orbitals brings, so the crystal may be unstable against one.", "The values with spin–orbit coupling rest on a further run, with no atom moved. All the others leave it out.", "The hull is built from a list of measured and predicted phases of these elements, in the same method. Most of those were relaxed by a learned potential and then loosely by DFT, which in a few left the potential's cell as it was.", "In our tests the cohesive energies of 22 transition metals missed by 0.4 eV per atom on average, and a compound carries its elements' errors in proportion.", "The states at the Fermi level are averaged over about 0.1 eV.", "A label such as Ni1 counts that element's sites, in the structure's order.", "The formation energy is relative to bcc W, ferromagnetic fcc Ni and fcc Pd (ferromagnetic in r²SCAN, unlike the real metal; the moments lower that metal by about 10 meV per Pd atom).", "Our list of phases has no other structure of this formula, so none was compared."], "values": {"formation_energy_eV_per_atom": 0.009, "energy_above_hull_meV_per_atom": 87, "cohesive_energy_eV_per_atom": 5.01, "band_gap_eV": 0.0, "states_at_fermi_level_per_eV_per_atom": 0.55, "unenhanced_sommerfeld_coefficient_mJ_per_K2_per_mol_of_atoms": 1.3, "density_g_per_cm3": 12.41, "volume_Å3_per_atom": 12.77, "magnetic_order": "none", "formation_energy_with_spin_orbit_eV_per_atom": 0.012, "band_gap_with_spin_orbit_eV": 0.0, "states_at_fermi_level_with_spin_orbit_per_eV_per_atom": 0.56, "dimensions_of_bonding": 3, "is_polar": false, "nearest_neighbours_Å": {"W–Ni": 2.53, "Ni–Pd": 2.56}, "neighbours": {"W": "8 Ni (4 at 2.53 and 4 at 2.61 Å) and 4 Pd at 2.63 Å [cuboctahedron]", "Ni1": "4 Pd at 2.56 Å, 4 Ni at 2.60 Å and 4 W at 2.61 Å [cuboctahedron]", "Ni2": "2 W at 2.53 Å, 4 Ni (2 at 2.60 and 2 at 2.79 Å) and 6 Pd (4 at 2.61 and 2 at 2.70 Å) [cuboctahedron]", "Pd": "8 Ni (2 at 2.56, 4 at 2.61 and 2 at 2.70 Å), 2 W at 2.63 Å and 2 Pd at 2.74 Å [cuboctahedron]"}, "shortest_distances_of_other_pairs_Å": {"W–W": 3.6}, "lowest_mixture_of_other_formulas": [{"formula": "WNi4", "space_group": "I4/m", "share_of_atoms": 0.625, "formation_energy_eV_per_atom": -0.061, "structure_is_from": "the Materials Project"}, {"formula": "WPd8", "space_group": "I4/mmm", "share_of_atoms": 0.375, "formation_energy_eV_per_atom": -0.107, "structure_is_from": "Alexandria"}], "energy_above_that_mixture_meV_per_atom": 87}, "structure": {"cell": {"a": 3.791, "b": 11.234, "c": 3.6}, "sites": [["W", "2a", 0, 0, 0], ["Ni", "2c", 0.5, 0, 0.5], ["Ni", "4j", 0, 0.1586, 0.5], ["Pd", "4i", 0, 0.3382, 0]], "relaxed_in": "r²SCAN", "before_relaxation": {"source": "a calculated one from the Alexandria database", "space_group": "Cmmm", "cell": {"a": 3.827, "b": 11.352, "c": 3.653}, "sites": [["W", "2a", 0, 0, 0], ["Ni", "2c", 0.5, 0, 0.5], ["Ni", "4j", 0, 0.1586, 0.5], ["Pd", "4i", 0, 0.3384, 0]]}}, "notes_on_the_results": {"notes": ["No lower state came from starting with parallel or opposed spins."]}, "run_times": {"relaxation_and_ground_state": ["The learned potential PET-OMat, first guess at the structure, which DFT may not use (6 atoms): 12 s on 4 vCPUs (AMD EPYC).", "r²SCAN single point, 8 runs (6 atoms): from 11 s (120 k-points, spin-polarised) to 27 s (576 k-points, spin-polarised, light settings) on 4 vCPUs (AMD EPYC), summing to 2.4 min.", "r²SCAN single point, 3 runs (12 atoms, 288 k-points, spin-polarised, light settings): 12 to 13 s each on 16 vCPUs (AMD EPYC), summing to 37 s.", "r²SCAN relaxation (6 atoms, 480 k-points, 5 steps): 19 s on 4 vCPUs (AMD EPYC).", "r²SCAN single point with band energies (6 atoms, 576 k-points, bands at 447 k-points): 9 s on 16 vCPUs (AMD EPYC).", "r²SCAN single point with density of states (6 atoms, 256 k-points, 2,048-point k-mesh for the density of states): 32 s on 4 vCPUs (AMD EPYC).", "r²SCAN+SOC single point with density of states (6 atoms, 256 k-points, 2,048-point k-mesh for the density of states): 17 s on 16 vCPUs (AMD EPYC).", "Together these used 31 vCPU-minutes."]}}